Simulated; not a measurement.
{"series": "Loss of X from ScX as a radical, in the gas", "what_changes": "the ligand X", "about": "These values are gathered from the members' own records, and the series may have further members that aren't given here. A pair of members is compared in the methods that have both. The methods disagree on it if two put it in opposite orders, each by more than any stated margin, and it's otherwise too close to tell if one is within that margin. Signs are counted likewise. A percentage is null where the mean size is within the margin. Agreement between methods doesn't show that they're right.", "quantities": [{"quantity": "the reaction's enthalpy at 298 K, in kJ/mol", "methods_and_checks": ["Single points, in Gaussian bases, on PBE0-D3(BJ) structures, with shared vibrational and spin–orbit terms. CCSD(T) is in a triple-zeta basis, with MP2's correction to quadruple zeta. A member may never have been made. The check that follows covers only the members that are marked as within it. On 30 measured transition metals' bond enthalpies (nearly all to F, Cl or methyl, and none of them to Zr or Hf), ωB97M-V is off by a mean of 18 kJ/mol (4.8%), and passes the marks that were set beforehand."], "members": [{"member": "ScF (X = F)", "note": "In ωB97M-V, ScF is a mixture of spins (⟨S²⟩ is 0.35, against 0.00 for a pure singlet), and its energy isn't corrected for that. The methods disagree on the spin of ScF: the triplet is lower in PBE0-D3(BJ) and r²SCAN-D4. Every value is for the singlet. The DFT code warned of Sc in CCSD(T) (reference not lowest), so that method's value is less sure.", "ωB97M-V": 591.3, "PBE0-D3(BJ)": 596.5, "r²SCAN-D4": 632.5, "ωB97M(2)": 588.7, "CCSD(T)": 602.7}, {"member": "ScCl (X = Cl)", "note": "In ωB97M-V, ScCl is a mixture of spins (⟨S²⟩ is 0.41, against 0.00 for a pure singlet), and its energy isn't corrected for that. The methods disagree on the spin of ScCl: the triplet is lower in PBE0-D3(BJ) and r²SCAN-D4 and ωB97M(2). Every value is for the singlet. The DFT code warned of Sc in CCSD(T) (reference not lowest), so that method's value is less sure.", "ωB97M-V": 439.8, "PBE0-D3(BJ)": 451.8, "r²SCAN-D4": 481.0, "ωB97M(2)": 427.7, "CCSD(T)": 437.5}, {"member": "ScBr (X = Br)", "note": "In ωB97M-V, ScBr is a mixture of spins (⟨S²⟩ is 0.44, against 0.00 for a pure singlet), and its energy isn't corrected for that. The methods disagree on the spin of ScBr: the triplet is lower in PBE0-D3(BJ) and r²SCAN-D4 and ωB97M(2). Every value is for the singlet. The DFT code warned of Sc in CCSD(T) (reference not lowest), so that method's value is less sure.", "ωB97M-V": 362.7, "PBE0-D3(BJ)": 385.1, "r²SCAN-D4": 415.2, "ωB97M(2)": 361.5, "CCSD(T)": 371.8}, {"member": "ScI (X = I)", "note": "In ωB97M-V, ScI is a mixture of spins (⟨S²⟩ is 0.50, against 0.00 for a pure singlet), and its energy isn't corrected for that. The methods disagree on the spin of ScI: the triplet is lower in PBE0-D3(BJ) and r²SCAN-D4 and ωB97M(2). Every value is for the singlet. The DFT code warned of Sc in CCSD(T) (reference not lowest), so that method's value is less sure.", "ωB97M-V": 277.6, "PBE0-D3(BJ)": 304.2, "r²SCAN-D4": 329.6, "ωB97M(2)": 277.6, "CCSD(T)": 286.1}], "agreement": {"margin": 4.0, "all methods": {"on_each_member's_sign": {"agree": 4, "disagree": 0}, "on_each_pair's_order": {"agree": 6, "disagree": 0}}, "PBE0-D3(BJ) against ωB97M-V": {"on_each_member's_sign": {"agree": 4, "disagree": 0}, "on_each_pair's_order": {"agree": 6, "disagree": 0}, "mean_difference": 16.6, "mean_absolute_difference_as_percent_of_the_mean_size": 4.0, "mean_absolute_difference_in_changes_between_members_as_percent_of_their_mean_size": 7.3}, "r²SCAN-D4 against ωB97M-V": {"on_each_member's_sign": {"agree": 4, "disagree": 0}, "on_each_pair's_order": {"agree": 6, "disagree": 0}, "mean_difference": 46.7, "mean_absolute_difference_as_percent_of_the_mean_size": 11.2, "mean_absolute_difference_in_changes_between_members_as_percent_of_their_mean_size": 4.4}, "ωB97M(2) against ωB97M-V": {"on_each_member's_sign": {"agree": 4, "disagree": 0}, "on_each_pair's_order": {"agree": 6, "disagree": 0}, "mean_difference": -3.97, "mean_absolute_difference_as_percent_of_the_mean_size": 1.0, "mean_absolute_difference_in_changes_between_members_as_percent_of_their_mean_size": 3.7}, "CCSD(T) against ωB97M-V": {"on_each_member's_sign": {"agree": 4, "disagree": 0}, "on_each_pair's_order": {"agree": 6, "disagree": 0}, "mean_difference": 6.68, "mean_absolute_difference_as_percent_of_the_mean_size": 1.9, "mean_absolute_difference_in_changes_between_members_as_percent_of_their_mean_size": 4.1}}}, {"quantity": "the length of the bond that breaks, in Å", "methods_and_checks": ["Relaxed in PBE0-D3(BJ), in the DFT code. On 33 measured gas-phase bond lengths, PBE0-D3(BJ) is off by a mean of 0.009 Å (0.5%), and passes the marks that were set beforehand."], "members": [{"member": "ScF (X = F)", "PBE0-D3(BJ)": 1.798}, {"member": "ScCl (X = Cl)", "PBE0-D3(BJ)": 2.251}, {"member": "ScBr (X = Br)", "PBE0-D3(BJ)": 2.406}, {"member": "ScI (X = I)", "PBE0-D3(BJ)": 2.637}]}]}